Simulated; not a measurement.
{"formula": "YN", "space_group": "Fm-3m", "property": "relaxed structure and ground state", "method": {"name": "optB86b-vdW", "program": "VASP 6.6.1", "in_general": "The crystal is relaxed with density functional theory in VASP, a plane-wave PAW code, using optB86b-vdW, a nonlocal van der Waals functional, with spin. DFT starts from a learned potential's guess (PET-MAD or PET-OMat) where that lies near the starting structure, and from the starting structure too where the guess goes far. A few collinear magnetic orders are tried wherever a moment survives, and the relaxation keeps the starting symmetry unless such an order lowers it. All this is at 0 K, for perfectly ordered crystals, without zero-point energy, spin–orbit coupling or a Hubbard U. VASP gives the energies, forces and stresses, and our own optimiser moves the atoms and the cell, with the stress corrected for the finite cutoff."}, "structure": {"cell": {"a": 4.881}, "sites": [["Y", "4a", 0, 0, 0], ["N", "4b", 0.5, 0.5, 0.5]], "relaxed_in": "optB86b-vdW", "starting_structure": "a measured one from the Crystallography Open Database", "before_relaxation": {"space_group": "Fm-3m", "cell": {"a": 4.894}, "sites": [["Y", "4a", 0, 0, 0], ["N", "4b", 0.5, 0.5, 0.5]]}}, "values": {"volume_Å3_per_atom": 14.54, "density_g_per_cm3": 5.88, "formation_energy_eV_per_atom": -1.944, "band_gap_eV": 0.18, "least_direct_gap_eV": 0.56, "magnetic_order": "none"}, "measured": ["Measured at an unlisted temperature: a = 4.894 Å (High Temperatures-High Pressures 22, 453, 1990; COD 1538753). The relaxed volume is 0.8% smaller."], "notes_on_the_results": {"notes": ["Relaxed YN: space group Fm-3m, 2 atoms in the primitive cell, 14.54 Å³ per atom, 5.88 g/cm³", "Neighbours: Y has 6 N at 2.44 Å and 12 Y at 3.45 Å [YN₆ octahedron]. N has 6 Y at 2.44 Å.", "Formation energy: −1.944 eV per atom, from hcp Y (space group P6_3/mmc) and N₂ molecules.", "Magnetism: no moments survive from a start with parallel spins.", "Band gap (optB86b-vdW): 0.18 eV, indirect, from Γ to X. The least direct gap is 0.56 eV, at X."]}, "run_times": {"this_calculation": ["VASP, optB86b-vdW single point, 3 runs (2 atoms): from 11 s (6×6×6 k-mesh, spin-polarised, light settings) to 13 s (12×12×12 k-mesh) on 16 vCPUs (AMD EPYC), summing to 36 s.", "The learned potential PET-OMat, finite-difference Hessian to precondition DFT's relaxation (2 atoms): 10 s on 4 vCPUs (AMD EPYC).", "VASP, optB86b-vdW relaxation (2 atoms, 7×7×7 k-mesh, 3 steps): 61 s on 16 vCPUs (AMD EPYC).", "VASP, optB86b-vdW single point with band energies (2 atoms, 9×9×9 k-mesh, bands at 151 k-points): 17 s on 16 vCPUs (AMD EPYC).", "Together these used 31 vCPU-minutes."]}}